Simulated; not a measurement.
{"formula": "MnGaF5·2H2O", "space_group": "Imma", "property": "dielectric response", "method": {"name": "r²SCAN+U (U = 1.7 eV on Mn) finite displacements for the vibrations and the Born charges, by forces and Berry phases, and HSE06 perturbation theory for the electronic permittivity, at 0 K, in its magnetic order", "program": "dft", "known_error": "In our tests of this method on magnetic insulators in which HSE06 gave a value, most of them with a U, the electronic permittivity was typically 5% from the measured one (12 crystals, whose mean errors reached 10%), and the static one typically 7% (15, many measured at room temperature, whose mean errors reached 21%), but no tested crystal was molecular or hydrogen-bonded."}, "notes": ["Perturbation theory here doesn't take r²SCAN with spin, so the electronic permittivity is HSE06's, on the same structure.", "Harmonic stretches of bonds to H lie several per cent above the real ones.", "Any group that turns in the real crystal, and would add to the static permittivity, is held here in one orientation.", "The indices and the reflectance, at normal incidence, hold well below the gap and above the vibrations, and the polarisability is by Clausius and Mossotti's relation. A single permittivity is a mean over directions, and the single index and the reflectance follow from the mean electronic permittivity. The principal indices are listed lowest first, and the birefringence is their spread.", "Tensors have x along a and y in the plane of a and b, and a Born tensor is that of the atom at its site's listed position, with a row for each direction of the field. An element's sites are numbered in the structure's order.", "The listed frequencies are harmonic, at Γ and transverse, with each degenerate set given once. Stability away from Γ wasn't calculated.", "The remaining notes are on the crystal's structure and ground state.", "In our tests on five chlorides and bromides, the gap in r²SCAN with a U was up to 1.5 eV too narrow. We have tested no fluoride, whose gap may be several eV too narrow.", "r²SCAN+U can choose the wrong magnetic order, or give one to a crystal that really has none."], "values": {"static_permittivity": 6.31, "electronic_permittivity": 2.1, "ionic_permittivity": 4.2, "refractive_index": 1.45, "principal_refractive_indices": [1.435, 1.449, 1.467], "birefringence": 0.032, "reflectance_below_the_gap": 0.034, "electronic_polarisability_Å3_per_formula_unit": 8.58, "static_permittivity_tensor": [[5.49, 0, 0], [0, 7.51, 0], [0, 0, 5.91]], "electronic_permittivity_tensor": [[2.15, 0, 0], [0, 2.06, 0], [0, 0, 2.1]], "born_charges_e": [{"site": "Mn", "mean": 2.32, "tensor": [[2.39, 0, 0], [0, 2.27, -0.02], [0, 0.04, 2.3]]}, {"site": "Ga", "mean": 3.13, "tensor": [[3.23, 0, 0.01], [0, 3.24, 0], [0.09, 0, 2.93]]}, {"site": "O", "mean": -0.98, "tensor": [[-1.02, 0, 0], [0, -0.78, 0.11], [0, 0.14, -1.13]]}, {"site": "H", "mean": 0.54, "tensor": [[0.7, 0.08, -0.24], [0.11, 0.41, -0.04], [-0.3, -0.04, 0.51]]}, {"site": "F1", "mean": -1.15, "tensor": [[-1.9, 0, 0], [0, -0.79, 0], [0, 0, -0.76]]}, {"site": "F2", "mean": -1.12, "tensor": [[-1.12, -0.22, 0.02], [-0.22, -1.19, -0.38], [0, -0.38, -1.06]]}], "infrared_active_frequencies_cm-1": [81, 85, 100, 113, 119, 136, 156, 157, 182, 187, 188, 258, 259, 284, 302, 307, 318, 345, 381, 388, 423, 489, 490, 496, 499, 517, 570, 603, 1666, 1695, 3579, 3587, 3627], "permittivity_that_each_adds": [0.06, 0.38, 0.02, 0.04, 0.15, 0.68, 0.01, 0.65, 0.05, 0.17, 0.04, 0.07, 0.43, 0.0, 0.05, 0.01, 0.27, 0.01, 0.14, 0.09, 0.3, 0.16, 0.08, 0.05, 0.17, 0.03, 0.0, 0.06, 0.01, 0.0, 0.0, 0.01, 0.02], "other_optical_frequencies_cm-1": [88, 93, 102, 133, 135, 138, 151, 163, 175, 190, 192, 228, 238, 243, 263, 274, 293, 310, 311, 336, 341, 387, 390, 398, 451, 486, 504, 543, 573, 588, 609, 621, 679, 686, 690, 1659, 1698, 3583, 3598, 3618, 3628, 3628], "highest_polar_longitudinal_frequency_cm-1": 3677}, "structure": {"cell": {"a": 7.515, "b": 10.771, "c": 6.6}, "sites": [["Mn", "4a", 0, 0, 0], ["Ga", "4c", 0.25, 0.25, 0.25], ["O", "8h", 0, 0.072, 0.6971], ["H", "16j", 0.1031, 0.0928, 0.6149], ["F", "4e", 0, 0.25, 0.3152], ["F", "16j", 0.2145, 0.1263, 0.0535]], "relaxed_in": "r²SCAN+U (U = 1.7 eV on Mn)", "starting_structure": "a calculated one from the Materials Project"}, "ground_state": {"method": "r²SCAN+U", "program": "dft", "energy_above_hull_meV_per_atom": 0, "magnetic_order": "antiferromagnetic"}, "notes_on_the_results": {"notes": ["Of the 4.20 that the ions add to the mean permittivity, 0.68 comes from the vibration at 136 cm⁻¹ (kinetic energy 58% Mn and 26% F), 0.65 from that at 157 cm⁻¹ (54% F and 44% Mn) and 0.43 from that at 259 cm⁻¹ (46% F, 36% O and 11% Ga). The lowest vibration that adds 0.1 or more is at 85 cm⁻¹ (73% O and 14% Mn), and adds 0.38. The polar vibrations' mean frequency, weighted by what each adds and taken over inverse squares, is 164 cm⁻¹. That leaves out those under 85 cm⁻¹, which together add only 0.06.", "The lowest optical vibration's kinetic energy is 77% O and 11% Mn, and the highest one's 92% H.", "The structure's symmetry forbids piezoelectricity.", "For comparison, the crystal was relaxed again and calculated wholly in PBEsol, with a U of 3.9 eV on Mn. Its volume there is 0.4% smaller. Its gap on the k-mesh is then 3.62 eV. That gives a mean electronic permittivity of 2.30 and a static one of 6.90, with the lowest vibration at 77 cm⁻¹. That relaxation, and any run in PBEsol with phonons or Berry phases, count in this record's times, but not in its values."]}, "run_times": {"this_property": ["r²SCAN+U finite-difference Γ-point phonons with their ground state (26 atoms, 45 k-points, spin-polarised): 5.6 min on 16 vCPUs (AMD EPYC).", "r²SCAN+U single point with Berry-phase polarisation, 24 runs (26 atoms, 4×4×4 k-mesh, spin-polarised): 8 to 24 s each on 16 vCPUs (AMD EPYC), summing to 6.8 min.", "HSE06 single point (26 atoms, 16 k-points, spin-polarised): 27 s on 16 vCPUs (AMD EPYC).", "HSE06 DFPT permittivity and Born charges with their ground state (26 atoms, 16 k-points, further k-points of its own for the field's response, spin-polarised): 3.3 min on 32 vCPUs (AMD EPYC).", "PBEsol+U single point (26 atoms, 45 k-points, spin-polarised): 18 s on 4 vCPUs (AMD EPYC).", "PBEsol+U single point (26 atoms, 144 k-points, spin-polarised): 11 s on 16 vCPUs (AMD EPYC).", "PBEsol+U relaxation (26 atoms, 45 k-points, spin-polarised, 7 steps): 14 s on 16 vCPUs (AMD EPYC).", "PBEsol+U single point with band energies, 2 runs (26 atoms, 144 k-points, spin-polarised): 14 s (bands at 15 k-points) and 27 s (bands at 91 k-points) on 16 vCPUs (AMD EPYC).", "PBEsol+U DFPT Γ-point phonons, permittivity and Born charges with their ground state (26 atoms, 45 k-points, further k-points of its own for the field's response, spin-polarised): 99 s on 16 vCPUs (AMD EPYC).", "Together these used 5.9 vCPU-hours."]}}